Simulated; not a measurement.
{"formula": "Sc2TiO5", "space_group": "Cmcm", "property": "lattice thermal conductivity", "of": {"temperature_K": 600}, "method": {"name": "the phonons' Boltzmann equation with three-phonon, four-phonon and isotope scattering, and wave-like tunnelling between branches, on forces from r²SCAN", "program": "The DFT code, phono3py 4.13 and FourPhonon 1.3, with our own scripts for the force constants", "known_error": "In our test of r²SCAN near 300 K on 7 crystals with such strongly damped phonons, it was typically a factor of 1.4 from the measured value, and mostly too low."}, "notes": ["The crystal is taken as perfectly ordered, and any mixing of its elements on one kind of site, as in a solid solution, would usually lower the conductivity, and greatly if their masses differ widely.", "The conductivity is a mean over directions, for the perfect lattice as it is at 0 K, whether or not that survives to this temperature.", "The force constants were fitted to the forces in 86 randomly displaced supercells, with Born charges found by perturbation theory with r²SCAN.", "The strongest bonds set the cubic forces' share, which says little of a loosely held atom.", "The carriers' medians are weighted by the heat that each mode carries, and that of the free path needn't be the product of the other two. These medians follow whichever modes still carry the heat, so more scattering can raise them.", "Branches are counted from the lowest at each wavevector.", "The phonons' mesh has 550 wavevectors, and a listed mode's share of the heat is that of all its equivalent wavevectors together. The modes nearest Γ also stand for the longer waves that the mesh misses, so their shares, and those of the lowest frequencies, depend on the mesh.", "Tunnelling between branches is in the conductivity, and is left out of the shares of the heat and of the medians.", "The grains' walls are taken to scatter every phonon. The values by axis within one grain have the bulk crystal's tunnelling.", "An element's sites are numbered in the order in which the structure lists them.", "Wavevectors q are in the reciprocal axes of the conventional cell. After ≡ comes the shortest equivalent one.", "The remaining notes are on the crystal's structure and ground state.", "In a wide-gap oxide of Ti, V, Nb, Ta, Mo or W, the gap in r²SCAN is typically 0 to 15% below the measured edge of absorption, by our tests."], "caution": "Some of these results are doubtful; see the notes after them.", "structure": {"cell": {"a": 3.872, "b": 10.256, "c": 10.063}, "sites": [["Sc", "8f", 0, 0.142, 0.0649], ["Ti", "4c", 0, 0.8222, 0.25], ["O", "4c", 0, 0.2634, 0.25], ["O", "8f", 0, 0.0488, 0.6205], ["O", "8f", 0, 0.2993, 0.5838]], "relaxed_in": "r²SCAN", "starting_structure": "a calculated one from the Open Quantum Materials Database"}, "values": {"conductivity_W_per_m_K": 4.6, "conductivity_by_axis_W_per_m_K": {"a": 4.8, "b": 4.2, "c": 4.7}, "isotopically_pure_conductivity_W_per_m_K": 4.6, "conductivity_in_100_nm_grains_W_per_m_K": 3.7, "conductivity_by_axis_within_one_100_nm_grain_W_per_m_K": {"a": 4.0, "b": 3.4, "c": 3.8}, "frequency_below_which_heat_is_carried_in_100_nm_grains_cm-1": {"50%": 107, "90%": 367}, "percent_of_heat_by_the_lowest_three_branches_in_100_nm_grains": 58, "lattice_thermal_diffusivity_mm2_per_s": 1.5, "isochoric_heat_capacity_MJ_per_m3_K": 3.05, "heat_carriers": {"median_free_path_nm": 15, "median_speed_km_per_s": 4.2, "median_lifetime_ps": 2.9, "percent_of_heat_capacity_that_carries_half_the_heat": 0.71}, "frequency_below_which_heat_is_carried_cm-1": {"50%": 87, "90%": 319}, "percent_of_heat_by_frequency_cm-1": {"0 to 50": 25, "50 to 100": 32, "100 to 150": 16, "150 to 200": 6, "200 to 250": 5, "250 to 300": 5, "300 to 350": 3, "350 to 400": 2, "400 to 450": 2, "over 450": 5}, "percent_of_heat_by_branch": {"1": 24, "2": 28, "3": 14, "4": 5, "5": 2, "6": 1, "7 to 48": 26}, "modes_that_carry_the_most_heat": [{"branch": 2, "at": "q = (0, 0, 1/5)", "equivalent_wavevectors": 2, "frequency_cm-1": 33, "speed_km_per_s": 4.8, "lifetime_ps": 44, "percent_of_heat": 3.8}, {"branch": 2, "at": "q = (1/11, 0, 0)", "equivalent_wavevectors": 2, "frequency_cm-1": 39, "speed_km_per_s": 4.8, "lifetime_ps": 36, "percent_of_heat": 3.7}, {"branch": 2, "at": "q = (0, 1/5, 1/5)", "equivalent_wavevectors": 4, "frequency_cm-1": 48, "speed_km_per_s": 5.1, "lifetime_ps": 19, "percent_of_heat": 3.2}, {"branch": 3, "at": "q = (0, 1/5, 0)", "equivalent_wavevectors": 2, "frequency_cm-1": 59, "speed_km_per_s": 8.9, "lifetime_ps": 11, "percent_of_heat": 3.1}, {"branch": 1, "at": "q = (0, 1/5, 1/5)", "equivalent_wavevectors": 4, "frequency_cm-1": 38, "speed_km_per_s": 4.4, "lifetime_ps": 22, "percent_of_heat": 2.7}, {"branch": 2, "at": "q = (1/11, 1/5, 1/5)", "equivalent_wavevectors": 8, "frequency_cm-1": 57, "speed_km_per_s": 4.7, "lifetime_ps": 9.2, "percent_of_heat": 2.5}, {"branch": 1, "at": "q = (0, 1/5, 0)", "equivalent_wavevectors": 2, "frequency_cm-1": 19, "speed_km_per_s": 2.8, "lifetime_ps": 75, "percent_of_heat": 2.1}, {"branch": 1, "at": "q = (1/11, 0, 0)", "equivalent_wavevectors": 2, "frequency_cm-1": 22, "speed_km_per_s": 3.2, "lifetime_ps": 40, "percent_of_heat": 1.8}], "heat_capacity_weighted_anharmonic_linewidth_percent_of_frequency": 5.8, "cubic_forces_at_classical_thermal_displacements_percent_of_harmonic": 19, "four_phonon_percent_of_heat_carrying_phonons_scattering": 14, "tunnelling_percent_of_conductivity": 21}, "ground_state": {"method": "r²SCAN", "program": "dft", "energy_above_hull_meV_per_atom": 7, "magnetic_order": "none"}, "notes_on_the_results": {"notes": ["The conductivity would be 16% higher without four-phonon scattering, and 1% lower in the relaxation-time approximation.", "Our own correction for the longest sound waves, which phono3py's mesh samples poorly, gives 11% of the conductivity.", "Tunnelling isn't calculated again for the mean values without four-phonon scattering, with one isotope of each element and in grains, but is held at 0.98 W/(m K).", "By the fitted force constants, the lowest optical mode at Γ is 106 cm⁻¹, moving the atoms mostly along a, with 75% of its kinetic energy on Ti and 22% on O (20% on O2); and the lowest mode of the waves that double the cell, at the zone-boundary point q = (1, 0, 0) ≡ (0, 1, 0), is 65 cm⁻¹, moving the atoms mostly along a, with 41% of its kinetic energy on Sc, 30% on O (15% on O3) and 29% on Ti.", "At 600 K its phonons are strongly damped. Heat then also shifts their frequencies, which is left out, and can change the value by a third or more.", "A separate calculation of its harmonic spectrum, by frozen waves, found no imaginary mode at its own wavevectors.", "The remaining notes are on the crystal's structure and ground state.", "The crystal lies 7 meV per atom above another structure of this formula, one from the Materials Project in space group Cmc2_1."]}, "run_times": {"this_property": ["Drawing of randomly displaced supercells: 2 s on 4 vCPUs (AMD EPYC).", "r²SCAN single point, 84 runs: from 8 s (64 atoms, 8 k-points) to 23 s (80 atoms, 8 k-points) on 16 vCPUs (AMD EPYC), summing to 21 min.", "r²SCAN single point, 6 runs (48 atoms): from 15 s (8 k-points) to 19 s (2×2×2 k-mesh) on 4 vCPUs (AMD EPYC), summing to 1.8 min.", "r²SCAN DFPT permittivity and Born charges with their ground state (16 atoms, 48 k-points, further k-points of its own for the field's response): 13 s on 16 vCPUs (AMD EPYC).", "phono3py and FourPhonon, phonon Boltzmann transport with three-phonon scattering and randomly sampled four-phonon processes, after a fit of force constants to given forces (16 atoms, 550 three-phonon q-points): 4.2 min on 16 vCPUs (Intel Xeon).", "Together these used 6.9 vCPU-hours."]}}